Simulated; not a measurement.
{"formula": "HoAgTe2", "space_group": "P-42_1m", "property": "dielectric response", "method": {"name": "r²SCAN perturbation theory for the field, and r²SCAN+rVV10 finite displacements for the vibrations, at 0 K", "program": "our DFT code", "known_error": "In our tests against measurements, in r²SCAN, electronic permittivities over 5, in transition metals' compounds, were typically 16% too high (12 crystals), and static ones under 20 in those compounds were 13% off (10, mostly measured at room temperature), but no tested crystal had 4f in the core without being an oxide."}, "notes": ["In our tests on crystals that have gaps under 1.5 eV and no Pb or Bi, the electronic permittivity was up to 40% off.", "The indices and the reflectance, at normal incidence, hold well below the gap and above the vibrations, and the polarisability is by Clausius and Mossotti's relation. A single permittivity is a mean over directions, and the single index and the reflectance follow from the mean electronic permittivity. The principal indices are listed lowest first, and the birefringence is their spread.", "Tensors have x along a and y in the plane of a and b, and a Born tensor is that of the atom at its site's listed position, with a row for each direction of the field.", "The listed frequencies are harmonic, at Γ and transverse, with each degenerate set given once. Stability away from Γ wasn't calculated.", "The static permittivity is for a cell that keeps its shape, so it leaves out any part from a piezoelectric strain.", "The values leave out spin–orbit coupling.", "The remaining notes are on the crystal's structure and ground state.", "Ho is calculated as trivalent, with its 4f electrons held in the core, so their moment and levels are left out. Its PAW file is pslibrary's, regenerated with an added f projector that was set by agreement with VASP.", "r²SCAN+rVV10 puts Cu's and Ag's filled d levels too high, so such a compound's gap is typically 0.6 to 1.1 eV too narrow, and can close.", "The ground state's values with spin–orbit coupling are our DFT code's without it, plus the changes that VASP finds in r²SCAN, since our DFT code can't add it with our PAW files that hold 4f electrons in the core."], "caution": "Some of these results are doubtful; see the notes after them.", "structure": {"cell": {"a": 7.072, "c": 4.604}, "sites": [["Ag", "2a", 0, 0, 0], ["Ho", "2c", 0, 0.5, 0.1961], ["Te", "4e", 0.2028, 0.7028, 0.7096]], "relaxed_in": "r²SCAN+rVV10", "starting_structure": "a calculated one from the Materials Project"}, "values": {"static_permittivity": 17.6, "electronic_permittivity": 9.92, "ionic_permittivity": 7.72, "refractive_index": 3.15, "principal_refractive_indices": [3.06, 3.194, 3.194], "birefringence": 0.134, "reflectance_below_the_gap": 0.268, "electronic_polarisability_Å3_per_formula_unit": 20.6, "static_permittivity_tensor": [[18.1, 0, 0], [0, 18.1, 0], [0, 0, 16.8]], "electronic_permittivity_tensor": [[10.2, 0, 0], [0, 10.2, 0], [0, 0, 9.37]], "born_charges_e": [{"site": "Ag", "mean": 0.99, "tensor": [[1.11, 0.1, 0], [-0.1, 1.11, 0], [0, 0, 0.76]]}, {"site": "Ho", "mean": 4.35, "tensor": [[4.25, -0.3, 0], [-0.3, 4.25, 0], [0, 0, 4.54]]}, {"site": "Te", "mean": -2.67, "tensor": [[-2.68, -0.95, -0.1], [-0.95, -2.68, -0.1], [0.03, 0.03, -2.65]]}], "infrared_active_frequencies_cm-1": [39, 68, 76, 103, 113, 117, 128, 144, 154], "permittivity_that_each_adds": [0.88, 0.04, 0.02, 0.04, 2.51, 2.38, 0.05, 1.75, 0.06], "other_optical_frequencies_cm-1": [40, 56, 84, 113, 130, 133], "highest_polar_longitudinal_frequency_cm-1": 169}, "ground_state": {"method": "r²SCAN+rVV10", "program": "our DFT code", "energy_above_hull_meV_per_atom": 0, "magnetic_order_without_4f_moments": "none"}, "notes_on_the_results": {"notes": ["The least direct gap is only 1.09 eV in r²SCAN+rVV10, whose gaps are usually too narrow, so the electronic permittivity and the figures that grow with it may be too large. In our tests r²SCAN's ε∞ was 7% above measurement in GaAs, but 29% in Cu₂O, whose band edge has d states.", "Of the 7.72 that the ions add to the mean permittivity, 2.51 comes from the vibration at 113 cm⁻¹ (kinetic energy 53% Te, 36% Ag and 11% Ho), 2.38 from that at 117 cm⁻¹ (50% Te and 47% Ho) and 1.75 from that at 144 cm⁻¹ (68% Te and 29% Ho). The lowest vibration that adds 0.1 or more is at 39 cm⁻¹ (42% Ag, 29% Ho and 29% Te), and adds 0.88. The polar vibrations' mean frequency, weighted by what each adds and taken over inverse squares, is 86 cm⁻¹.", "The lowest optical vibration's kinetic energy is 42% Ag, 29% Ho and 29% Te, and the highest one's 98% Te.", "The remaining notes are on the crystal's structure and ground state.", "Learned potentials relaxed some other structures of this formula and put them higher, and DFT didn't calculate them, so one may still be lower."]}, "run_times": {"this_property": ["Our DFT code, r²SCAN+rVV10 finite-difference Γ-point phonons with their ground state (8 atoms, 90 k-points): 2.1 min on 16 vCPUs (AMD EPYC).", "Our DFT code, r²SCAN DFPT permittivity and Born charges with their ground state (8 atoms, 90 k-points, 1,400-point k-mesh for the field's response in a reduced basis): 2.3 min on 16 vCPUs (AMD EPYC).", "Together these used 70 vCPU-minutes."]}}